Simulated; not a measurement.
{"formula": "C2H10MgN8O4", "space_group": "P2_1/c", "property": "effective masses", "method": {"name": "r²SCAN+rVV10 without spin–orbit coupling or phonons, as the bare bands' conductivity masses, averaged over each edge's carriers at 300 K", "program": "The DFT code and BoltzTraP2 26.3.1"}, "notes": ["A carrier's mass is the harmonic mean over directions.", "The distance to the next band is the least at one k-point, among the states within 0.1 eV of the edge.", "Values are capped at 50 mₑ. A heavier mass is only rough, and the interpolation's noise can make it far too light.", "Coordinates of k are in the reciprocal axes of the conventional cell.", "The remaining notes are on the crystal's structure and ground state.", "In a crystal of molecules, the gap in r²SCAN+rVV10 was typically 35 to 45% narrower than by G₀W₀ in our tests."], "structure": {"cell": {"a": 5.677, "b": 11.589, "c": 6.739, "beta": 96.77}, "sites": [["Mg", "2a", 0, 0, 0], ["C", "4e", 0.0774, 0.2214, 0.4842], ["O", "4e", 0.2259, 0.5447, 0.7494], ["O", "4e", 0.2303, 0.5486, 0.3023], ["N", "4e", 0.1632, 0.1728, 0.0186], ["N", "4e", 0.2452, 0.1421, 0.5297], ["N", "4e", 0.392, 0.1879, 0.0882], ["N", "4e", 0.4405, 0.2025, 0.5947], ["H", "4e", 0.1028, 0.7015, 0.0746], ["H", "4e", 0.2401, 0.013, 0.3565], ["H", "4e", 0.2519, 0.0117, 0.705], ["H", "4e", 0.3299, 0.6098, 0.796], ["H", "4e", 0.3841, 0.5881, 0.3403]], "relaxed_in": "r²SCAN+rVV10", "starting_structure": "a measured one from the Crystallography Open Database"}, "values": {"electron_mass_mₑ": 6.7, "electron_masses_by_direction_mₑ": {"along c": 2.7, "along b": 14, "normal to the bc plane": "over 50"}, "electron_density_of_states_mass_mₑ": 10, "effective_density_of_conduction_states_at_300_K_per_cm3": 8.1e+20, "conduction_bottom_at": "Γ", "distance_to_the_next_conduction_band_eV": 0.0, "hole_mass_mₑ": 6.6, "hole_masses_by_direction_mₑ": {"along c": 2.4, "normal to the bc plane": 39, "along b": "over 50"}, "hole_density_of_states_mass_mₑ": 12, "effective_density_of_valence_states_at_300_K_per_cm3": 1.1e+21, "valence_top_at": "near k = (0.29, 0, 0)", "distance_to_the_next_valence_band_eV": 0.0}, "ground_state": {"method": "r²SCAN+rVV10", "program": "dft", "energy_above_hull_meV_per_atom": 183, "magnetic_order": "none"}, "notes_on_the_results": {"notes": ["The conduction band comes within 0.02 eV of its bottom at a point near k = (0.29, 0, 0) too.", "Electrons, whose edge lies at Γ: 2.72 mₑ along c, 13.5 along b and 190 normal to the bc plane, with a harmonic mean of 6.72. Their band comes within 0.02 eV of that edge at a point near k = (0.29, 0, 0), where the gap counts as direct. Their density-of-states mass, with all bands and valleys, is 10.1 mₑ. At the edge's own wavevector, the next band lies 0.08 eV higher. Among the states within 0.1 eV of the edge, that vertical distance falls to zero.", "Holes, whose edge lies at a point near k = (0.29, 0, 0): 2.41 mₑ along c, 38.8 normal to the bc plane and 92 along b, with a harmonic mean of 6.65. Their density-of-states mass, with all bands and valleys, is 12.2 mₑ. At the edge's own wavevector, the next band lies 0.02 eV lower. Among the states within 0.1 eV of the edge, that vertical distance falls to zero."], "on_the_method": {"known_error": "We have no test on crystals of molecules or on bands as narrow as its electrons' and holes', whose masses depend strongly on the functional, and whose real carriers often hop as small polarons."}}, "run_times": {"this_property": ["r²SCAN+rVV10 single point with band energies, 5 runs (50 atoms, 24 k-points): from 7 s (bands at 2 k-points) to 72 s (bands at 320 k-points) on 16 vCPUs (Intel Xeon), summing to 3.1 min.", "BoltzTraP2, band interpolation and Boltzmann transport (50 atoms, 14 bands, 260 irreducible k-points): 6 s on 4 vCPUs (Intel Xeon).", "Together these used 50 vCPU-minutes."]}}